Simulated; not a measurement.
{"formula": "BaS3", "space_group": "P-42_1m", "property": "point defect", "of": {"defect": "F on S's site", "site": ["S", "4e", 0.1797, 0.6797, 0.4775]}, "method": {"name": "DD-RSH-CAM supercell at one k-point, with the atoms held where r²SCAN+rVV10 left them after a search in PBEsol, and corrected for its size", "program": "VASP 6.6.1, with our DFT code for the band gap and the permittivities, and pydefect 0.10.1 for the correction", "known_error": "Seventeen donors' levels were 0.19 eV from measured ones on average, but the six deeper than 0.1 eV were 0.4 off and the worst 1.7."}, "notes": ["Charges from +1 to −1 were calculated, in a supercell of 48 atoms whose images lie 9.7 Å apart. There, at one mean-value k-point, away from Γ, VASP relaxed eleven defect structures with PBEsol, and then, with r²SCAN+rVV10, the best at each charge that the defect held. A relaxation stops, often at its first step in the second functional, once it is predicted to gain under 4 meV more in the first or 8 meV in the second, and that gain is counted. One that runs out of steps may have up to 50 meV left. The size correction (after Kumagai and Oba) uses a static permittivity of 10.1 to 11.8 by axis. Of two sites it is on the one that is lowest at a charge of +1, by 1.21 eV in PBEsol. Its other charges were started only there, and on another site its levels may differ.", "VASP then ran DD-RSH-CAM on four of the defect's structures and on the perfect cell, with the atoms held. Those are the states that were stable in r²SCAN or might become so, and the hybrid hasn't tested any other charge. The valence-band top is the perfect cell's highest level, moved by r²SCAN's step from its k-point to the true top, and the gap of 2.9 eV is DD-RSH-CAM's by our DFT code. DD-RSH-CAM's share of exact exchange falls from 100% at short range to 18% at long range, which is the inverse of the crystal's electronic permittivity, and is half way between at 0.4 Å.", "Only the nearest neighbours are listed, so longer bonds may be left out.", "The remaining notes are on the crystal's structure and ground state.", "The gap in r²SCAN+rVV10 is typically 20 to 30% too narrow, by our tests."], "caution": "Some of these results are doubtful; see the notes after them.", "values": {"host_band_gap_eV": 2.93, "stable_charges": [1, 0, -1], "transition_levels": [{"charges": "+1/0", "above_valence_band_eV": 0.55, "below_conduction_band_eV": 2.37}, {"charges": "0/-1", "above_valence_band_eV": 1.06, "below_conduction_band_eV": 1.87}]}, "structure": {"cell": {"a": 6.874, "c": 4.16}, "sites": [["Ba", "2a", 0, 0, 0], ["S", "2c", 0, 0.5, 0.2069], ["S", "4e", 0.1797, 0.6797, 0.4775]], "relaxed_in": "r²SCAN+rVV10", "starting_structure": "a calculated one from the Materials Project"}, "ground_state": {"method": "r²SCAN+rVV10", "program": "our DFT code", "energy_above_hull_meV_per_atom": 0, "magnetic_order": "none"}, "notes_on_the_results": {"notes": ["As the Fermi level rises through the gap, the defect's charge goes from +1 to 0, then −1. (+1/0) lies 0.55 eV above the valence-band top and 2.37 eV below the conduction-band bottom. (0/−1) lies 1.06 eV above the valence-band top and 1.87 eV below the conduction-band bottom.", "Counting from the valence-band top, the study from r²SCAN+rVV10's energies, in HSE06's gap of 2.5 eV, has (+1/0) unsettled at 0.13 eV; (0/−1) at 0.87 eV. That puts (0/−1) 1.60 eV below HSE06's conduction-band bottom. That study's energy at a charge of 0 isn't plain r²SCAN's, whose self-interaction tends to spread a carrier. The trapped hole's energy is taken from its orbital, as calculated in the same structure without that carrier.", "At a charge of +1, it has 2 Ba at 2.61 Å and 1 S at 2.64 Å, where S had 1 S at 2.08 Å, and lies 0.7 Å off the site, and one S atom has moved 0.8 Å away from the defect's site. At a charge of 0, with one unpaired electron and 86% of the atoms' spin on two S, it has 2 Ba at 2.61 Å and 3 S at 2.99 to 3.06 Å, where S had 1 S at 2.08 Å, and lies 0.9 Å off the site. At a charge of −1, it has 2 Ba at 2.54 Å and 2 S at 2.89 to 3.01 Å, where S had 1 S at 2.08 Å (of which 1 S is now 3.18 Å away), and lies 1.1 Å off the site.", "At a charge of +1, DD-RSH-CAM leaves a force of 0.9 eV/Å, net of any in the perfect cell, on an atom, so that state might gain up to some tenths of an eV by relaxing. With self-interaction taken out, the study in r²SCAN traps a hole 0.87 eV from the valence-band top, at a charge of 0. Methods can differ by half an eV or more on such a carrier, even on one structure.", "The remaining notes are on the crystal's structure and ground state.", "Learned potentials relaxed some other structures of this formula and put them higher, and DFT didn't calculate them, so one may still be lower."]}, "run_times": {"this_property": ["Our DFT code, r²SCAN DFPT permittivity and Born charges with their ground state (8 atoms, 72 k-points, further k-points of its own for the field's response): 54 s on 4 vCPUs (Intel Xeon).", "Our DFT code, RPA@r²SCAN dielectric matrix at one q-point with its ground state (8 atoms, 2 k-points, 820 empty bands, 150 eV screening cutoff): 9 s on 16 vCPUs (AMD EPYC).", "Our DFT code, DD-RSH-CAM single point (8 atoms, 54 k-points): 30 s on 16 vCPUs (AMD EPYC).", "Our DFT code, DD-RSH-CAM's screened stand-in single point with band energies (8 atoms, 54 k-points, bands at 1 k-point): 41 s on 16 vCPUs (AMD EPYC).", "Our DFT code, r²SCAN single point, 2 runs (8 atoms): 5 s (48 k-points) and 9 s (192 k-points) on 4 vCPUs (AMD EPYC).", "Our DFT code, r²SCAN single point with band energies, 4 runs (8 atoms): from 6 s (48 k-points, bands at 5 k-points) to 11 s (48 k-points, bands at 54 k-points) on 4 vCPUs (AMD EPYC), summing to 32 s.", "Our DFT code, HSE06 single point with band energies (8 atoms, 54 k-points, bands at 1 k-point): 25 s on 16 vCPUs (AMD EPYC).", "Our DFT code, r²SCAN DFPT Γ-point phonons, permittivity and Born charges with their ground state (8 atoms, 72 k-points, further k-points of its own for the field's response): 16 s on 16 vCPUs (AMD EPYC).", "pydefect, finite-size charge corrections, 23 runs: 2 to 4 s each on 4 vCPUs, summing to 59 s.", "Its runs, timed or not, include those on the perfect crystal, and the semilocal search for the defect's structures."]}}